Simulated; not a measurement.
{"formula": "Ba3In2Ge2", "space_group": "C2/m", "property": "relaxed structure and formation energy", "method": {"name": "r²SCAN", "program": "dft", "known_error": "On alloys and other crystals with few anions or none in our tests, it missed measured formation enthalpies by 0.05 eV per atom and volumes by 1.5% on average. Its competing phases and elements may have used any of our builds. Put on one zero, their energies agreed within 0.13 meV per atom in nine of ten, but about one magnetic run in fifty ended in another state."}, "notes": ["A learned potential took the relaxation's first steps, and DFT finished it. No distortion of lower symmetry was looked for, except any that an order of spins or orbitals brings, so the crystal may be unstable against one.", "The hull is built from a list of measured and predicted phases of these elements, in the same method. Most of those were relaxed by a learned potential and then loosely by DFT, which in a few left the potential's cell as it was.", "The states at the Fermi level are averaged over about 0.1 eV.", "A label such as Ba1 counts that element's sites, in the structure's order.", "The formation energy is relative to bcc Ba, tetragonal In and diamond Ge."], "structure": {"cell": {"a": 12.698, "b": 5.06, "c": 7.984, "beta": 111.35}, "sites": [["Ba", "2a", 0, 0, 0], ["Ba", "4i", 0.1673, 0, 0.587], ["In", "4i", 0.2965, 0, 0.0907], ["Ge", "4i", 0.4888, 0, 0.6573]], "relaxed_in": "r²SCAN", "before_relaxation": {"source": "a calculated one from the Alexandria database", "space_group": "C2/m", "cell": {"a": 12.681, "b": 5.133, "c": 8.025, "beta": 111.23}, "sites": [["Ba", "2a", 0, 0, 0], ["Ba", "4i", 0.1692, 0, 0.5906], ["In", "4i", 0.2982, 0, 0.0922], ["Ge", "4i", 0.4842, 0, 0.6551]]}}, "values": {"formation_energy_eV_per_atom": -0.611, "energy_above_hull_meV_per_atom": 80, "cohesive_energy_eV_per_atom": 3.28, "band_gap_eV": 0.0, "states_at_fermi_level_per_eV_per_atom": 0.48, "unenhanced_sommerfeld_coefficient_mJ_per_K2_per_mol_of_atoms": 1.14, "density_g_per_cm3": 5.47, "volume_Å3_per_atom": 34.13, "magnetic_order": "none", "dimensions_of_bonding": 3, "is_polar": false, "nearest_neighbours_Å": {"Ge–Ge": 2.63, "In–Ge": 2.74, "Ba–Ge": 3.36, "Ba–In": 3.52}, "neighbours": {"Ba1": "6 In (2 at 3.57 and 4 at 3.87 Å), 4 Ge at 3.69 Å and 2 Ba at 4.39 Å", "Ba2": "5 Ge (2 at 3.36, 2 at 3.57 and 1 at 3.91 Å), 3 In (2 at 3.52 and 1 at 3.75 Å) and 4 Ba (2 at 3.86, 1 at 3.96 and 1 at 4.39 Å)", "In": "1 Ge at 2.74 Å, 2 In at 2.94 Å and 6 Ba at 3.52 to 3.87 Å", "Ge": "1 Ge at 2.63 Å, 1 In at 2.74 Å (Ge–Ge–In 106°) and 7 Ba at 3.36 to 3.91 Å"}, "lowest_mixture_of_other_formulas": [{"formula": "BaGe", "space_group": "Cmcm", "share_of_atoms": 0.571, "formation_energy_eV_per_atom": -0.719, "structure_is_from": "the Materials Project"}, {"formula": "BaIn2", "space_group": "Imma", "share_of_atoms": 0.429, "formation_energy_eV_per_atom": -0.655, "structure_is_from": "the Materials Project"}], "energy_above_that_mixture_meV_per_atom": 80}, "notes_on_the_results": {"notes": ["Another structure of this formula, one built by analogy with a form of Ba₃Al₂Ge₂, in space group Immm, lies 48 meV per atom below the crystal. That structure has a formation energy of −0.660 eV per atom and 34.7 Å³ per atom, and is listed with 7 atoms in its primitive cell. On its own mesh of k-points, that structure's gap is zero in r²SCAN.", "No lower state came from starting with parallel or opposed spins."]}, "run_times": {"relaxation_and_ground_state": ["The learned potential PET-MAD, first guess at the structure, which DFT may not use (7 atoms): 11 s on 4 vCPUs (AMD EPYC).", "r²SCAN single point, 8 runs (7 atoms): from 9 s (196 k-points, light settings) to 93 s (144 k-points, spin-polarised, light settings) on 4 vCPUs, summing to 3.3 min.", "r²SCAN single point, 4 runs: from 11 s (7 atoms, 392 k-points) to 29 s (14 atoms, 96 k-points, spin-polarised, light settings) on 16 vCPUs (Intel Xeon), summing to 82 s.", "r²SCAN relaxation (7 atoms, 200 k-points, 6 steps): 19 s on 16 vCPUs (Intel Xeon).", "r²SCAN single point with band energies (7 atoms, 200 k-points, bands at 282 k-points): 13 s on 16 vCPUs (Intel Xeon).", "Together these used 44 vCPU-minutes."]}}